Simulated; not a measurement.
{"formula": "KNaC2", "space_group": "Pnma", "property": "spin–orbit splittings at the band edges", "method": {"name": "r²SCAN with spin–orbit coupling", "program": "dft", "known_error": "In our tests on 11 semiconductors with no atom heavier than tellurium, r²SCAN's split-off energies were typically 5% under the measured ones (in Carrier and Wei, arXiv:cond-mat/0403409), while its gaps are usually too narrow, and its spin splittings have had only one test against measurement (Sakano et al., arXiv:1205.3005)."}, "notes": ["The bands, and so the gap, were made self-consistent with spin–orbit coupling, with no atom moved.", "The crystal has an inversion, which with time reversal keeps every level twofold, so no band's spins are split.", "Coordinates of k are in the reciprocal axes of the conventional cell.", "The remaining notes are on the crystal's structure and ground state.", "The gap in r²SCAN is typically 20 to 30% too narrow, by our tests."], "structure": {"cell": {"a": 7.358, "b": 5.472, "c": 7.597}, "sites": [["K", "4c", 0.0033, 0.25, 0.1918], ["Na", "4c", 0.1406, 0.25, 0.5987], ["C", "8d", 0.2155, 0.6352, 0.4112]], "relaxed_in": "r²SCAN", "starting_structure": "a calculated one from the Materials Cloud three-dimensional crystals database, as copied in the data set Massive Atomic Diversity"}, "values": {"r²SCAN_gap_without_the_coupling_eV": 4.45, "r²SCAN_gap_with_the_coupling_eV": 4.45, "valence_top_at": "near k = (0, 0.4, 0)", "conduction_bottom_at": "Γ", "valence_spin_splitting_meV": 0, "valence_spin_splitting_coefficient_α_eV_Å": 0, "conduction_spin_splitting_meV": 0, "conduction_spin_splitting_coefficient_α_eV_Å": 0}, "ground_state": {"method": "r²SCAN", "program": "dft", "energy_above_hull_meV_per_atom": 133, "magnetic_order": "none"}, "notes_on_the_results": {"notes": ["Without the coupling, neither edge is a threefold level that lies clear of the other bands, so no split-off energy is given."]}, "run_times": {"this_property": ["r²SCAN+SOC single point with band energies (16 atoms, 45 k-points, with a search for the band edges over many further k-points): 10 s on 16 vCPUs (AMD EPYC)."]}}